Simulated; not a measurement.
{"formula": "Si3N4", "space_group": "P6_3/m", "property": "spin–orbit splittings at the band edges", "method": {"name": "r²SCAN with spin–orbit coupling", "program": "dft", "known_error": "In our tests on 11 semiconductors with no atom heavier than tellurium, r²SCAN's split-off energies were typically 5% under the measured ones (in Carrier and Wei, arXiv:cond-mat/0403409), while its gaps are usually too narrow, and its spin splittings have had only one test against measurement (Sakano et al., arXiv:1205.3005)."}, "notes": ["The bands, and so the gap, were made self-consistent with spin–orbit coupling, with no atom moved.", "The crystal has an inversion, which with time reversal keeps every level twofold, so no band's spins are split.", "Coordinates of k are in the reciprocal axes of the conventional cell.", "The remaining notes are on the crystal's structure and ground state.", "The gap in r²SCAN is typically 20 to 30% too narrow, by our tests."], "values": {"r²SCAN_gap_without_the_coupling_eV": 4.99, "r²SCAN_gap_with_the_coupling_eV": 4.99, "valence_top_at": "near k = (0, 0, 0.17)", "conduction_bottom_at": "Γ", "valence_spin_splitting_meV": 0, "valence_spin_splitting_coefficient_α_eV_Å": 0, "conduction_spin_splitting_meV": 0, "conduction_spin_splitting_coefficient_α_eV_Å": 0}, "measured": ["Measured on Si3N4 (amorphous): band gap 5.0 eV (298 K).", "Measured on Si3N4 (amorphous): band gap 5.0 eV (approximate value).", "Measured on Si3N4 (amorphous): band gap 5.0 eV (stoichiometric)."], "structure": {"cell": {"a": 7.606, "c": 2.906}, "sites": [["Si", "6h", 0.1754, 0.406, 0.25], ["N", "2c", "1/3", "2/3", 0.25], ["N", "6h", 0.3303, 0.2991, 0.25]], "relaxed_in": "r²SCAN", "starting_structure": "a measured one from the Crystallography Open Database"}, "ground_state": {"method": "r²SCAN", "program": "dft", "energy_above_hull_meV_per_atom": 0, "magnetic_order": "none"}, "notes_on_the_results": {"notes": ["Without the coupling, neither edge is a threefold level that lies clear of the other bands, so no split-off energy is given."]}, "run_times": {"this_property": ["r²SCAN+SOC single point with band energies (14 atoms, 72 k-points, with a search for the band edges): 51 s on 16 vCPUs (AMD EPYC)."]}}